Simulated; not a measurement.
{"material": "NiSi₂ on ZnO(10-10)", "family": "contacts to zinc oxide and gallium oxide", "design": {"semiconductor": "ZnO", "face": "(10-10)", "contact": "NiSi2"}, "name": "NiSi₂ on ZnO(10-10)", "semiconductor": "ZnO", "semiconductor_face": "(10-10)", "contact": "NiSi2", "contact_structure": "fluorite type", "contact_space_group": "Fm-3m", "spin": "none, so any magnetic order is left out", "terminating_element": null, "segregated_element": null, "method": "Periodic cells of alternating semiconductor and contact, each with two interfaces and its own orientation of the contact, which takes the strain. The learned potential PET-MAD chose each cell's endings and arrangement. Our DFT code then relaxed all but the semiconductor's middle in r²SCAN (PAW, 480 eV). A barrier joins r²SCAN's Fermi level to the bulk's HSE06 band edges through the electrostatic potential in that middle, with spin–orbit coupling in the valence edge. It and the interface energy are means of the cell's two interfaces. The interface energy is against the bulk semiconductor and the strained contact, whose strain energy is the learned potential's, at the chemical potentials given, which are in the middle of any range that is left free, and against the pure element for any added atoms. That with no reservoir has each cell at the potentials that favour it least, of those that the two crystals allow. A relaxation has settled once its forces are under 0.12 eV/Å and the next step promises under 0.03 eV, or once they are under 0.35 eV/Å and two steps have gained under 0.03 eV.", "check_against_measurements": {"summary": "This method failed its comparison with measurements on such contacts. Against published electron barriers of 28 contacts on ZnO and β-Ga₂O₃, it was 0.57 eV off (root mean square), and 0.28 eV too low on average. The difference between two contacts was 0.75 eV off, which is worse than the 0.25 eV of predicting none, as it makes barriers vary with the metal far more than measured ones do. Compounds and interface energies are unchecked. That comparison came before the search was made to favour stoichiometric faces, and a rerun of most of its cases was still worse than predicting none. The calculated gaps of ZnO and β-Ga₂O₃ are only 2.50 and 4.19 eV, against a measured 3.35 (as quoted in Allen's thesis, University of Canterbury, 2008) and 4.88 (as quoted by Mock et al., Physical Review B 96, 245205, 2017), so hole barriers are probably too low. So these values are this method's, and aren't known to be a real contact's.", "properties": {}}, "notes": ["with one cell, the barrier is that of the arrangement found, and another search could give a different one", "every interface is clean and at 0 K; the search lets the outer 3 to 4 Å of each crystal mix, which for a reactive metal can take up most or all of the contact, as that may be only 11 Å thick", "the search is short and can miss the lowest arrangement, and the barriers have no image lowering or band bending", "the k-mesh is shifted to leave out the zone's centre, so states at a band's very edge aren't sampled; a negative barrier means that the Fermi level lies in the band, and its size is rough", "VASP supplied the band edges' small steps from the k-mesh to the true extrema, and the spin–orbit shift", "in choosing the cells, any more or less O than a stoichiometric face has was priced at whichever end of the semiconductor's range of chemical potentials favours it least"], "caution": "Some of these results are doubtful; see the notes after them.", "electron_barrier_eV": -0.09, "hole_barrier_eV": 2.59, "hse06_band_gap_eV": 2.5, "interface_energy_J_per_m2": 0.9, "interface_energy_with_no_reservoir_J_per_m2": 1.34, "values_are": "means over the cells", "cells_without_a_result": 0, "barrier_standard_error_eV": 0.27, "barrier_standard_error_is": "from the 0.27 eV by which such a contact's cells usually scatter", "chemical_potentials_against_the_elements_eV": {"Zn": -1.64, "O": -1.64, "Ni": -0.53, "Si": -0.26}, "cells": [{"contact_face": "(311)", "contact_strains_percent": [-1.8, -4.5], "area_angstrom2": 67.7, "formula": "Ni26O65Si44Zn64", "electron_barrier_eV": -0.09, "hole_barrier_eV": 2.59, "interface_energy_J_per_m2": 0.9, "k_mesh": [4, 4, 1], "largest_force_eV_per_angstrom": 0.09, "relaxation_settled": true, "thickest_mixed_layer_angstrom": 0.7, "contact_atoms": 70, "contact_atoms_over_3.6_angstrom_from_the_semiconductors": 42, "structure_from_the_learned_potential": {"lattice_angstrom": [[-6.478, 0.0, 0.0], [-3.239, -10.451, 0.0], [-0.015, 4.186, 36.015]], "species": ["Si", "Si", "Si", "Ni", "Ni", "Ni", "Si", "Si", "Si", "Si", "Si", "Si", "Ni", "Ni", "Ni", "Ni", "O", "Si", "Si", "Zn", "Zn", "Zn", "Zn", "O", "O", "O", "O", "O", "Zn", "O", "Zn", "O", "O", "Zn", "Zn", "Zn", "O", "O", "Zn", "Zn", "Zn", "O", "O", "O", "O", "O", "O", "Zn", "Zn", "Zn", "Zn", "Zn", "O", "Zn", "O", "Zn", "O", "Zn", "O", "Zn", "O", "Zn", "O", "Zn", "O", "Zn", "O", "Zn", "O", "Zn", "O", "Zn", "O", "Zn", "O", "Zn", "O", "Zn", "O", "Zn", "O", "Zn", "O", "Zn", "O", "Zn", "O", "Zn", "O", "Zn", "O", "Zn", "O", "Zn", "O", "Zn", "O", "Zn", "O", "Zn", "O", "Zn", "O", "Zn", "O", "Zn", "O", "Zn", "O", "Zn", "O", "Zn", "O", "Zn", "O", "Zn", "Zn", "Zn", "Zn", "O", "O", "O", "O", "O", "Zn", "Zn", "O", "O", "Zn", "O", "Zn", "Zn", "Zn", "O", "O", "Zn", "Zn", "O", "O", "O", "Zn", "O", "Zn", "O", "O", "Zn", "Zn", "Si", "Ni", "Si", "Ni", "Si", "Si", "Ni", "Ni", "Si", "Si", "Ni", "Ni", "Ni", "Si", "Si", "Si", "Si", "Si", "Si", "Ni", "Ni", "Ni", "Si", "Si", "Si", "Si", "Si", "Si", "Ni", "Ni", "Ni", "Si", "Si", "Si", "Si", "Si", "Si", "Ni", "Ni", "Ni", "Si", "Si", "Si", "Si", "Si", "Si", "Ni", "Ni", "Ni", "Si", "Si", "Si"], "cartesian_positions_angstrom": [[-5.516, -1.39, -14.507], [-4.391, -4.899, -14.498], [-3.326, -8.397, -14.376], [-6.586, -5.5, -14.413], [-5.518, -9.072, -14.304], [-1.276, -2.022, -14.289], [-2.169, -6.193, -13.906], [-7.676, -9.536, -13.59], [-3.376, -2.769, -13.516], [-6.442, -7.342, -13.052], [-7.694, -4.007, -13.04], [-2.348, -0.462, -12.869], [-4.462, -1.045, -12.554], [-3.288, -4.929, -12.492], [-0.195, -0.204, -12.447], [-8.757, -7.826, -12.416], [-6.606, -3.527, -11.88], [-4.489, -6.806, -11.786], [-6.398, -2.033, -11.18], [-8.2, -10.063, -10.589], [-4.849, -4.617, -10.548], [-1.775, -5.344, -10.416], [-4.844, -10.295, -10.414], [-8.179, -7.376, -10.416], [-4.788, -7.427, -10.274], [-5.119, -2.425, -10.149], [-1.256, -1.97, -10.107], [-6.529, -9.867, -9.495], [-3.151, -2.524, -9.422], [-6.533, -4.885, -9.406], [-6.53, -7.825, -9.43], [-3.239, -9.817, -9.317], [-3.192, -4.484, -9.311], [-3.184, -7.858, -9.214], [-6.608, -3.061, -8.799], [-3.26, 0.04, -7.556], [-3.228, -1.958, -7.546], [-6.485, -7.327, -7.531], [-3.239, -5.192, -7.485], [-6.481, -0.038, -7.478], [-6.468, -5.375, -7.439], [-3.235, -7.176, -7.426], [-6.483, -1.993, -7.276], [-4.878, -9.845, -6.579], [-1.596, -4.605, -6.558], [-4.876, -4.608, -6.56], [-8.098, -9.844, -6.562], [-4.858, -7.873, -6.53], [-4.786, -2.62, -6.498], [-8.1, -7.872, -6.512], [-1.698, -2.618, -6.462], [-1.618, -5.221, -4.66], [-8.094, -7.201, -4.68], [-4.859, -5.223, -4.66], [-4.861, -7.206, -4.69], [-8.095, -10.442, -4.665], [-4.847, -1.972, -4.664], [-4.861, -10.428, -4.674], [-1.629, -1.959, -4.646], [-3.239, -7.831, -3.74], [-3.239, -9.811, -3.74], [-6.478, -7.831, -3.74], [-6.478, -9.811, -3.74], [-6.478, -2.605, -3.74], [-6.478, -4.585, -3.74], [-3.239, -2.605, -3.74], [-3.239, -4.585, -3.74], [-6.478, -5.218, -1.87], [-6.478, -7.198, -1.87], [-3.239, -5.218, -1.87], [-3.239, -7.198, -1.87], [-6.478, -10.444, -1.87], [-3.239, -1.973, -1.87], [-3.239, -10.444, -1.87], [-6.478, -1.973, -1.87], [-8.097, -7.831, -0.935], [-8.097, -9.811, -0.935], [-4.858, -7.831, -0.935], [-4.858, -9.811, -0.935], [-4.858, -2.605, -0.935], [-4.858, -4.585, -0.935], [-1.619, -2.605, -0.935], [-1.619, -4.585, -0.935], [-4.858, -5.218, 0.935], [-4.858, -7.198, 0.935], [-1.619, -5.218, 0.935], [-8.097, -7.198, 0.935], [-4.858, -10.444, 0.935], [-1.619, -1.973, 0.935], [-8.097, -10.444, 0.935], [-4.858, -1.973, 0.935], [-6.478, -7.831, 1.87], [-6.478, -9.811, 1.87], [-3.239, -7.831, 1.87], [-3.239, -9.811, 1.87], [-3.239, -2.605, 1.87], [-3.239, -4.585, 1.87], [-6.478, -2.605, 1.87], [-6.478, -4.585, 1.87], [-3.239, -5.218, 3.74], [-3.239, -7.198, 3.74], [-6.478, -5.218, 3.74], [-6.478, -7.198, 3.74], [-3.239, -10.444, 3.74], [-6.478, -1.973, 3.74], [-6.478, -10.444, 3.74], [-3.239, -1.973, 3.74], [-4.856, -7.832, 4.636], [-4.857, -9.812, 4.667], [-8.098, -7.831, 4.646], [-8.1, -9.811, 4.66], [-1.62, -2.605, 4.668], [-1.619, -4.588, 4.695], [-4.858, -2.611, 4.663], [-4.858, -4.592, 4.702], [-4.88, -0.038, 6.482], [-1.608, -0.027, 6.494], [-8.094, -5.23, 6.537], [-4.855, -5.219, 6.555], [-4.842, -7.195, 6.511], [-8.094, -7.206, 6.53], [-4.86, -2.015, 6.572], [-1.625, -2.006, 6.577], [-6.494, -9.834, 7.386], [-6.455, -7.856, 7.379], [-3.242, -7.856, 7.417], [-3.233, -9.842, 7.454], [-3.226, -4.617, 7.536], [-6.48, -2.629, 7.502], [-6.484, -4.612, 7.538], [-3.244, -2.638, 7.51], [-3.206, -0.117, 9.158], [-0.053, -0.076, 9.272], [-6.409, -7.207, 9.257], [-3.228, -7.207, 9.289], [-6.494, -5.242, 9.363], [-3.185, -5.243, 9.361], [-6.481, -2.058, 9.405], [-3.254, -2.073, 9.425], [-4.905, -9.84, 10.088], [-8.033, -7.824, 10.141], [-8.08, -9.91, 10.214], [-4.806, -7.868, 10.364], [-4.823, -4.553, 10.339], [-1.632, -4.545, 10.525], [-1.604, -2.374, 10.515], [-4.888, -2.453, 10.575], [-4.593, -0.192, 11.757], [-2.232, -0.013, 11.888], [-4.972, -4.98, 11.978], [-6.438, -6.82, 12.059], [-7.924, -5.06, 12.16], [-8.61, -7.488, 12.414], [-6.409, -1.338, 12.708], [-4.353, -8.124, 12.855], [-2.328, -1.986, 12.927], [-6.586, -8.874, 13.061], [-4.488, -2.923, 13.22], [-3.324, -5.824, 13.413], [-8.75, -9.52, 13.573], [-6.733, -3.511, 13.552], [-4.478, -10.231, 13.848], [-5.547, -6.569, 14.051], [-5.374, -1.072, 14.717], [-3.244, -7.834, 14.826], [-4.418, -4.459, 14.854], [-6.556, -5.034, 15.303], [-1.135, -1.732, 15.053], [-5.458, -8.583, 15.172], [-3.335, -2.304, 15.329], [-7.639, -9.234, 15.534], [-2.231, -5.673, 15.479], [-6.549, -6.996, 16.436], [-1.166, -3.507, 16.48], [-2.174, -0.085, 16.337], [-8.689, -7.625, 16.866], [-3.312, -4.13, 16.851], [-4.331, -0.703, 16.791], [-5.473, -4.766, 17.251], [-6.532, -1.327, 17.114], [-4.391, -8.279, 17.202], [-8.674, -9.561, 18.098], [-3.293, -6.044, 18.112], [-4.378, -2.575, 18.112], [-4.385, -10.199, 18.406], [-5.463, -6.701, 18.443], [-6.544, -3.189, 18.483], [-7.636, -7.326, 18.943], [-2.228, -3.846, 18.878], [-3.32, -0.379, 18.901], [-1.181, -1.631, 19.686], [-5.472, -8.608, 19.718], [-6.544, -5.124, 19.718], [-3.326, -2.314, 20.139], [-7.612, -9.244, 20.178], [-2.218, -5.713, 20.188], [-3.327, -9.823, 20.537], [-4.39, -6.396, 20.521], [-5.471, -2.929, 20.546]]}, "structure_relaxed_in_r2scan": {"lattice_angstrom": [[-6.478, 0.0, 0.0], [-3.239, -10.451, 0.0], [-0.105, 4.137, 36.012]], "species": ["Si", "Si", "Si", "Ni", "Ni", "Ni", "Si", "Si", "Si", "Si", "Si", "Si", "Ni", "Ni", "Ni", "Ni", "O", "Si", "Si", "Zn", "Zn", "Zn", "Zn", "O", "O", "O", "O", "O", "Zn", "O", "Zn", "O", "O", "Zn", "Zn", "Zn", "O", "O", "Zn", "Zn", "Zn", "O", "O", "O", "O", "O", "O", "Zn", "Zn", "Zn", "Zn", "Zn", "O", "Zn", "O", "Zn", "O", "Zn", "O", "Zn", "O", "Zn", "O", "Zn", "O", "Zn", "O", "Zn", "O", "Zn", "O", "Zn", "O", "Zn", "O", "Zn", "O", "Zn", "O", "Zn", "O", "Zn", "O", "Zn", "O", "Zn", "O", "Zn", "O", "Zn", "O", "Zn", "O", "Zn", "O", "Zn", "O", "Zn", "O", "Zn", "O", "Zn", "O", "Zn", "O", "Zn", "O", "Zn", "O", "Zn", "O", "Zn", "O", "Zn", "O", "Zn", "Zn", "Zn", "Zn", "O", "O", "O", "O", "O", "Zn", "Zn", "O", "O", "Zn", "O", "Zn", "Zn", "Zn", "O", "O", "Zn", "Zn", "O", "O", "O", "Zn", "O", "Zn", "O", "O", "Zn", "Zn", "Si", "Ni", "Si", "Ni", "Si", "Si", "Ni", "Ni", "Si", "Si", "Ni", "Ni", "Ni", "Si", "Si", "Si", "Si", "Si", "Si", "Ni", "Ni", "Ni", "Si", "Si", "Si", "Si", "Si", "Si", "Ni", "Ni", "Ni", "Si", "Si", "Si", "Si", "Si", "Si", "Ni", "Ni", "Ni", "Si", "Si", "Si", "Si", "Si", "Si", "Ni", "Ni", "Ni", "Si", "Si", "Si"], "cartesian_positions_angstrom": [[-5.52, -1.387, -14.517], [-4.42, -4.877, -14.489], [-3.29, -8.382, -14.422], [-6.604, -5.484, -14.403], [-5.476, -9.056, -14.258], [-1.269, -2.037, -14.3], [-2.17, -6.185, -13.89], [-7.658, -9.534, -13.56], [-3.349, -2.778, -13.48], [-6.478, -7.33, -13.06], [-7.707, -4.002, -13.012], [-2.341, -0.488, -12.863], [-4.467, -1.064, -12.562], [-3.3, -4.927, -12.482], [-0.173, -0.162, -12.47], [-8.759, -7.826, -12.407], [-6.602, -3.501, -11.877], [-4.559, -6.743, -11.786], [-6.388, -1.998, -11.186], [-8.184, -10.096, -10.58], [-4.86, -4.594, -10.538], [-1.792, -5.297, -10.464], [-4.83, -10.276, -10.45], [-8.182, -7.339, -10.41], [-4.785, -7.481, -10.306], [-5.135, -2.408, -10.108], [-1.251, -1.957, -10.1], [-6.522, -9.857, -9.492], [-3.147, -2.518, -9.456], [-6.549, -4.871, -9.393], [-6.538, -7.816, -9.459], [-3.229, -9.811, -9.318], [-3.204, -4.474, -9.297], [-3.18, -7.85, -9.235], [-6.617, -3.04, -8.805], [-3.256, 0.042, -7.577], [-3.228, -1.954, -7.547], [-6.484, -7.327, -7.534], [-3.241, -5.19, -7.498], [-6.479, -0.039, -7.499], [-6.473, -5.376, -7.459], [-3.236, -7.174, -7.426], [-6.487, -1.991, -7.256], [-4.876, -9.845, -6.574], [-1.597, -4.603, -6.546], [-4.882, -4.606, -6.554], [-8.096, -9.845, -6.559], [-4.857, -7.874, -6.544], [-4.783, -2.619, -6.51], [-8.1, -7.874, -6.527], [-1.704, -2.617, -6.466], [-1.618, -5.224, -4.67], [-8.094, -7.205, -4.677], [-4.859, -5.224, -4.673], [-4.862, -7.207, -4.686], [-8.094, -10.445, -4.678], [-4.846, -1.975, -4.658], [-4.861, -10.43, -4.687], [-1.63, -1.96, -4.637], [-3.239, -7.831, -3.74], [-3.239, -9.811, -3.74], [-6.478, -7.831, -3.74], [-6.478, -9.811, -3.74], [-6.478, -2.605, -3.74], [-6.478, -4.585, -3.74], [-3.239, -2.605, -3.74], [-3.239, -4.585, -3.74], [-6.478, -5.218, -1.87], [-6.478, -7.198, -1.87], [-3.239, -5.218, -1.87], [-3.239, -7.198, -1.87], [-6.478, -10.444, -1.87], [-3.239, -1.973, -1.87], [-3.239, -10.444, -1.87], [-6.478, -1.973, -1.87], [-8.097, -7.831, -0.935], [-8.097, -9.811, -0.935], [-4.858, -7.831, -0.935], [-4.858, -9.811, -0.935], [-4.858, -2.605, -0.935], [-4.858, -4.585, -0.935], [-1.619, -2.605, -0.935], [-1.619, -4.585, -0.935], [-4.858, -5.218, 0.935], [-4.858, -7.198, 0.935], [-1.619, -5.218, 0.935], [-8.097, -7.198, 0.935], [-4.858, -10.444, 0.935], [-1.619, -1.973, 0.935], [-8.097, -10.444, 0.935], [-4.858, -1.973, 0.935], [-6.478, -7.831, 1.87], [-6.478, -9.811, 1.87], [-3.239, -7.831, 1.87], [-3.239, -9.811, 1.87], [-3.239, -2.605, 1.87], [-3.239, -4.585, 1.87], [-6.478, -2.605, 1.87], [-6.478, -4.585, 1.87], [-3.239, -5.218, 3.74], [-3.239, -7.198, 3.74], [-6.478, -5.218, 3.74], [-6.478, -7.198, 3.74], [-3.239, -10.444, 3.74], [-6.478, -1.973, 3.74], [-6.478, -10.444, 3.74], [-3.239, -1.973, 3.74], [-4.856, -7.838, 4.641], [-4.856, -9.818, 4.661], [-8.099, -7.833, 4.655], [-8.1, -9.813, 4.648], [-1.62, -2.609, 4.681], [-1.618, -4.591, 4.694], [-4.858, -2.616, 4.673], [-4.858, -4.595, 4.699], [-4.883, -0.045, 6.482], [-1.6, -0.03, 6.507], [-8.08, -5.236, 6.556], [-4.85, -5.228, 6.57], [-4.842, -7.2, 6.495], [-8.102, -7.21, 6.519], [-4.858, -2.022, 6.565], [-1.617, -2.01, 6.576], [-6.497, -9.84, 7.364], [-6.456, -7.862, 7.379], [-3.25, -7.858, 7.436], [-3.224, -9.846, 7.452], [-3.218, -4.62, 7.536], [-6.474, -2.637, 7.525], [-6.472, -4.618, 7.559], [-3.241, -2.645, 7.52], [-3.217, -0.106, 9.152], [-0.04, -0.068, 9.3], [-6.431, -7.209, 9.22], [-3.26, -7.202, 9.285], [-6.461, -5.254, 9.408], [-3.168, -5.245, 9.379], [-6.457, -2.049, 9.408], [-3.247, -2.064, 9.41], [-4.91, -9.827, 10.038], [-8.045, -7.817, 10.139], [-8.069, -9.932, 10.238], [-4.852, -7.866, 10.374], [-4.779, -4.524, 10.367], [-1.608, -4.539, 10.51], [-1.59, -2.362, 10.513], [-4.862, -2.43, 10.59], [-4.538, -0.184, 11.797], [-2.158, 0.013, 11.872], [-4.895, -4.918, 12.026], [-6.386, -6.745, 12.09], [-7.926, -5.03, 12.166], [-8.555, -7.448, 12.393], [-6.424, -1.285, 12.715], [-4.322, -8.144, 12.826], [-2.299, -1.984, 12.878], [-6.545, -8.828, 13.053], [-4.497, -2.796, 13.247], [-3.315, -5.876, 13.436], [-8.704, -9.465, 13.584], [-6.736, -3.471, 13.568], [-4.451, -10.202, 13.875], [-5.509, -6.571, 14.07], [-5.395, -1.015, 14.728], [-3.25, -7.832, 14.84], [-4.405, -4.424, 14.817], [-6.526, -5.023, 15.297], [-1.152, -1.695, 15.061], [-5.453, -8.58, 15.185], [-3.337, -2.272, 15.341], [-7.627, -9.213, 15.56], [-2.213, -5.67, 15.495], [-6.549, -6.983, 16.433], [-1.167, -3.501, 16.456], [-2.193, -0.07, 16.35], [-8.695, -7.616, 16.883], [-3.309, -4.113, 16.84], [-4.356, -0.7, 16.806], [-5.464, -4.755, 17.25], [-6.544, -1.336, 17.135], [-4.395, -8.283, 17.203], [-8.707, -9.557, 18.1], [-3.306, -6.033, 18.117], [-4.415, -2.584, 18.121], [-4.41, -10.211, 18.409], [-5.466, -6.694, 18.423], [-6.581, -3.204, 18.493], [-7.638, -7.337, 18.944], [-2.259, -3.863, 18.892], [-3.347, -0.405, 18.902], [-1.252, -1.648, 19.677], [-5.522, -8.612, 19.686], [-6.574, -5.14, 19.726], [-3.392, -2.337, 20.155], [-7.654, -9.272, 20.166], [-2.247, -5.747, 20.202], [-3.365, -9.861, 20.551], [-4.441, -6.431, 20.531], [-5.534, -2.966, 20.58]]}}], "notes_on_the_results": {"notes": ["at electron barriers under 0.37 eV the Fermi level is inside r²SCAN's own conduction band, whose electrons may hold the barrier up", "the search could add or remove atoms at the chemical potentials given, as if from a reservoir, and the interface energy includes what that gained; had the two crystals been their only source, with pure elements left over, the same cells would give 1.34 J/m², or less if those elements reacted in turn"]}, "run_times": ["structure search with the learned potential PET-MAD (199 atoms): 913 s on 16 vCPUs (AMD EPYC).", "r²SCAN relaxation in our DFT code (199 atoms): 221 s on 16 vCPUs (AMD EPYC).", "r²SCAN single point in our DFT code (199 atoms): 1,503 s on 16 vCPUs (AMD EPYC)."]}